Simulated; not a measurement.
{"formula": "FrNbTe3", "space_group": "P6_3mc", "property": "electric field gradients and quadrupole couplings", "method": {"name": "r²SCAN+rVV10", "program": "dft", "known_error": "In our tests on 74 crystals, 83 quadrupole couplings of various elements lay typically 10% from the measured ones, and within 25% four times in five, though small ones can be far off."}, "notes": ["The gradients are for atoms at rest. Vzz is the tensor's principal value of largest size. A coupling is the size of eQVzz/h, for the isotope's tabulated quadrupole moment Q (Stone, IAEA, INDC(NDS)-0833, 2021).", "Spin–orbit coupling is left out, which can move the gradients at and beside Te. In our tests it moved some heavy elements' by next to nothing, and Bi's in Bi₂Se₃ by over half.", "We haven't compared a gradient at Fr with measurement, so the known error doesn't cover it.", "The remaining notes are on the crystal's structure and ground state.", "Nearly all the compounds of Fr from which the hull is built are copies of like elements' compounds, so a missing competing phase is likelier than usual."], "caution": "Some of these results are doubtful; see the notes after them.", "structure": {"cell": {"a": 8.151, "c": 6.356}, "sites": [["Fr", "2b", "1/3", "2/3", 0], ["Nb", "2a", 0, 0, 0.2202], ["Te", "6c", 0.1637, 0.8363, 0.4968]], "relaxed_in": "r²SCAN+rVV10", "starting_structure": "a guess, made by putting other elements into another crystal's structure, with its cell estimated from like compounds, by learned potentials and a fit to DFT's volumes"}, "values": {"sites": {"Fr": {"Vzz_1e21_V_per_m2": 4.63, "asymmetry": 0.0}, "Nb": {"Vzz_1e21_V_per_m2": -4.58, "asymmetry": 0.0, "Vzz_axis": "along c", "isotope": "93Nb", "quadrupole_coupling_size_MHz": 35.4, "highest_NQR_line_MHz": 5.9}, "Te": {"Vzz_1e21_V_per_m2": 20.6, "asymmetry": 0.59}}}, "ground_state": {"method": "r²SCAN+rVV10", "program": "dft", "energy_above_hull_meV_per_atom": 0, "magnetic_order": "none"}, "notes_on_the_results": {"notes": ["By Löwdin's projections, Nb's d orbitals hold 4.12 electrons, and dxy + dx²−y² − (dxz + dyz)/2 − dz² is −0.18, with z along the axis of Vzz. These counts move charge from anions to cations, so they compare only between sites with like neighbours, and to about 0.03 electron. A positive imbalance makes Vzz more positive, but uneven p orbitals, which aren't counted, often outweigh it.", "At Fr and Te, a coarser mesh of k-points may change the gradient by up to a quarter, or by 0.04 × 10²¹ V/m² where it is small.", "The remaining notes are on the crystal's structure and ground state.", "Spin–orbit coupling takes the ground state's density of states at the Fermi level from 0.25 to 0.20 per eV per atom."]}, "run_times": {"this_property": ["r²SCAN+rVV10 single point with electric field gradients, 2 runs (10 atoms): 14 s (640 k-points) and 54 s (1,300 k-points) on 16 vCPUs.", "r²SCAN+rVV10 single point (10 atoms, 288 k-points): 46 s on 4 vCPUs (AMD EPYC).", "Together these used 21 vCPU-minutes."]}}